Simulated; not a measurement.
{"formula": "KGe2N3", "space_group": "Cmc2_1", "property": "spin–orbit splittings at the band edges", "method": {"name": "r²SCAN with spin–orbit coupling", "program": "dft", "known_error": "In our tests on 11 semiconductors with no atom heavier than tellurium, r²SCAN's split-off energies were typically 5% under the measured ones (in Carrier and Wei, arXiv:cond-mat/0403409), while its gaps are usually too narrow, and its spin splittings have had only one test against measurement (Sakano et al., arXiv:1205.3005)."}, "notes": ["The bands, and so the gap, were made self-consistent with spin–orbit coupling, with no atom moved.", "Coordinates of k are in the reciprocal axes of the conventional cell.", "The remaining notes are on the crystal's structure and ground state.", "One of its competing phases is an azide, and r²SCAN makes azides too stable beside N₂. So an azide can seem stable though the real one would release energy by giving off N₂.", "The gap in r²SCAN is typically 20 to 30% too narrow, by our tests."], "values": {"r²SCAN_gap_without_the_coupling_eV": 2.29, "r²SCAN_gap_with_the_coupling_eV": 2.29, "valence_top_at": "near k = (0, 0, 0.08)", "conduction_bottom_at": "Γ", "valence_spin_splitting_meV": 0, "conduction_spin_splitting_meV": 0, "conduction_spin_splitting_coefficient_α_eV_Å": "under 0.05"}, "structure": {"cell": {"a": 9.997, "b": 5.954, "c": 5.262}, "sites": [["K", "4a", 0, 0.1541, 0], ["Ge", "8b", 0.1735, 0.3565, 0.48], ["N", "4a", 0, 0.2991, 0.5128], ["N", "8b", 0.2359, 0.3821, 0.144]], "relaxed_in": "r²SCAN", "starting_structure": "a calculated one from the Materials Project"}, "ground_state": {"method": "r²SCAN", "program": "dft", "energy_above_hull_meV_per_atom": 0, "magnetic_order": "none"}, "notes_on_the_results": {"notes": ["Without the coupling, neither edge is a threefold level that lies clear of the other bands, so no split-off energy is given.", "Spins at the valence edge: the band's two branches lie within 1 meV of each other. The edge lies 0.099 Å⁻¹ from Γ, where time reversal makes them meet, and 3.7 meV higher than the band there. That is more than the splitting, so the edge has been moved by something else, and no linear coefficient describes it.", "Spins at the conduction edge: the band's two branches lie within 1 meV of each other. Near Γ they have no splitting that is linear in k, or one with a coefficient under 0.05 eV Å. The fit gives about 0.005, which is too small to be resolved here."]}, "run_times": {"this_property": ["r²SCAN+SOC single point with band energies (12 atoms, 72 k-points, with a search for the band edges over many further k-points): 37 s on 16 vCPUs (Intel Xeon)."]}}